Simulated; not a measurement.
{"film": "amorphous In–Ga–Zn oxide (In:Ga:Zn = 2:1:3)", "defect": "one added H", "method": "Plane-wave PAW DFT in VASP 6.6.1, with the potentials In_d, Ga_d_GW, Zn, O and H, at 450 eV, in a periodic amorphous cell of about 72 metal atoms, made self-consistent at the one k-point (¼, ¼, ¼). Each run begins with a rough one in PBEsol, which in a charged cell gives a BRMIX warning, as it starts from neutral atoms. Every run is a single point at a structure that r²SCAN relaxed in our DFT code, in a cell that a learned potential had quenched. A defect's structure is a minimum from a search about one site. It needn't be the lowest there, nor its charge the stable one. The cell has one defect for about 100 O, and a uniform background cancels any charge. Its O are matched to the perfect film's by the least movement, which also names any vacant site, and a distance from the defect is from the nearest of that site and its H. r²SCAN and LAK are meta-GGAs, and HSE06 is a screened hybrid. A quadrupole coupling, as NMR sees it, is C_Q = eQV_zz/h, where V_zz is the largest principal value in size of the electric field gradient at the nucleus, with the atoms at rest and no spin. η is that tensor's asymmetry, from 0 to 1, and near 1 the sign of C_Q means little. Q is 2.85783 for ²H, −25.58 for ¹⁷O, 772 for ¹¹⁵In, 107 for ⁷¹Ga and 122 for ⁶⁷Zn, in mb (Pyykkö, Mol. Phys. 116, 1328, 2018), the last good to 8%. The cores are frozen, so their polarisation is left out. The atoms described are any H, any hydroxyl's O, the nearest metal to any H on metal and, where electrons are trapped, the nearby metal or pair of metals whose spheres gain most s electrons in r²SCAN. Beside an H, those must also match the metals that hold the electrons in our DFT code. If that leaves no O or no metal, the most changed one is added, which is that within 4 Å whose 1s level the defect moves most, up or down. In, Ga and Zn count as bonded to O within 2.65, 2.35 and 2.5 Å, and to H within 2.45, 2.2 and 2.25, and H to O within 1.3.", "film's_making": "The film is modelled by 7 cubic, periodic and stoichiometric cells of 162 atoms, with no surface and no hydrogen of their own. A learned potential cooled each from a melt, at 10 K/ps from 1,900 to 700 K, at no pressure. 3 more of this film's cells were dropped for beginning to crystallise. r²SCAN relaxed the cells to zero pressure, though a cube keeps a shear stress of about 1 GPa, and aged them: it put a vacancy (neutral, and +2) or a proton at each O, or a hydride beside each metal atom, relaxed, undid that and relaxed again, and kept any form that was over 0.04 eV lower with no O–O or metal–metal bond. A wider search can still find lower ones. A sputtered or ALD film isn't made so, and its structure may differ.", "known_errors": "Against PySCF's r²SCAN with all electrons in 11 small molecules, the gradients at In, Ga and Zn were on average 10 to 12% too small with the usual potentials, and 2 to 4% with semicore ones, which free the next s and p shells. With either they were about 4% too small at O, and 3% too large at H. In four cells of amorphous InGaZnO₄, semicore potentials raised In's by 10%, Ga's by 9% and Zn's by 4%. No value here is corrected for that. In five defects' cells with the usual potentials, a cutoff of 600 eV or four k-points moved an element's in r²SCAN by under 1% on average. No larger cell was tried, and no second code has repeated a film.", "lab_check": "Against seven measured couplings of Zn, Ga and O in crystalline oxides and hydroxides, r²SCAN's median miss was 20%, which misses our bar of 15%, LAK's 20% and HSE06's 18%. r²SCAN's were 20 to 26% too small at three Ga, 43% at the one Zn, and up to 17% too large at three O. With semicore potentials, which we tried afterwards, its median miss was 18%. We found none at In or H, or in a film.", "series": "Quadrupole couplings: added H atoms in amorphous In–Ga–Zn oxide (In:Ga:Zn = 2:1:3)", "cell": {"name": "cell 7, site 115", "atoms_with_no_defect": "In24 Ga12 Zn36 O90", "side_Å": 12.76, "film's_density_g/cm³": 6.06}, "charge": "+1", "hydrogen_is": "a hydroxyl", "atoms_within_4_Å_of_the_defect_or_described_below,_by_their_numbers_in_this_cell,_xyz_in_Å": "H 162: 0.00 0.00 0.00; O 126: 0.51 -0.05 0.83; O 86: 0.25 -1.37 -1.48; Zn 51: 1.26 -1.81 0.21; O 143: -2.16 0.49 0.47; Zn 64: -1.47 1.58 -0.94; Zn 70: -0.93 -0.14 2.22; Zn 67: 1.88 1.44 0.79; O 152: -0.09 1.51 -2.33; O 108: 2.82 1.20 -0.88; Zn 46: -2.94 -1.14 -0.52; O 76: 0.62 2.83 1.34; In 16: -0.34 -0.49 -3.24; Zn 39: 1.86 1.40 -2.56; O 142: 2.92 -1.51 1.15; O 159: 0.33 -3.51 0.29; O 89: -1.75 -1.82 2.52; Zn 55: -1.50 -3.18 1.23; In 17: -1.49 2.89 1.84; Zn 41: 3.68 -0.51 -0.44; In 18: -0.42 -3.29 -1.78; O 132: 0.87 -0.61 3.61; O 123: -2.32 -2.97 -0.63; O 115: -1.06 1.51 3.39; O 122: -1.59 3.55 -0.21; O 82: 2.61 1.38 2.63", "about_this_form": ["The film doesn't go back once this defect is undone, so its changes include a lasting rearrangement."], "nuclei": [{"nucleus": "²H of atom 162", "is": "a hydroxyl's H", "neighbours_(and_how_many_O_each_metal_has)": "nearest O at 0.971 and 2.03 Å; its O has Zn at 2.01 Å (5 O), Zn at 2.01 Å (4 O), Zn at 2.02 Å (4 O)", "C_Q_MHz": {"r²SCAN": 0.28, "LAK": 0.28, "HSE06": 0.282}, "η": {"r²SCAN": 0.02, "LAK": 0.02, "HSE06": 0.02}}, {"nucleus": "¹⁷O of atom 126", "is": "a hydroxyl's O", "neighbours_(and_how_many_O_each_metal_has)": "Zn at 2.01 Å (5 O), Zn at 2.01 Å (4 O), Zn at 2.02 Å (4 O); H at 0.971 Å", "from_the_defect_Å": 0.97, "in_the_perfect_film": "Zn at 1.92 Å (4 O), Zn at 1.94 Å (4 O), Zn at 1.97 Å (5 O), Zn at 1.98 Å (4 O)", "moved_from_there_Å": 0.17, "in_the_perfect_film_in_r²SCAN": {"C_Q_MHz": -1.61, "η": 0.91}, "C_Q_MHz": {"r²SCAN": -5.4, "LAK": -5.78, "HSE06": -5.46}, "η": {"r²SCAN": 0.25, "LAK": 0.24, "HSE06": 0.24}}, {"nucleus": "⁶⁷Zn of atom 64", "is": "the most changed metal within 4 Å", "neighbours": "O at 1.91, 1.96, 2.02 and 2.11 Å; nearest metal Zn at 2.77 Å", "from_the_defect_Å": 2.35, "in_the_perfect_film": "O at 1.94, 1.94, 1.98 and 2.17 Å; nearest metal Zn at 2.93 Å", "moved_from_there_Å": 1.25, "in_the_perfect_film_in_r²SCAN": {"C_Q_MHz": 30.5, "η": 0.75}, "C_Q_MHz": {"r²SCAN": -24.5, "LAK": -25.0, "HSE06": -25.9}, "η": {"r²SCAN": 0.51, "LAK": 0.52, "HSE06": 0.49}}], "other_atoms_within_4_Å": {"columns": "the atom (and its neighbours), its distance from the defect in Å, C_Q in MHz in the perfect film in r²SCAN, the same here in r²SCAN, LAK and HSE06, and η here in r²SCAN", "rows": ["O 86 (In2Zn, was In2Zn2) 2.03 3.37 4.26 3.96 4.52 0.63", "Zn 51 (4 O) 2.22 38.0 32.6 33.3 33.0 0.44", "O 143 (Zn4) 2.26 3.46 3.14 3.00 3.22 0.68", "Zn 70 (5 O) 2.41 -19.6 -20.6 -20.8 -21.6 0.83", "Zn 67 (4 O) 2.49 -11.9 -18.1 -18.5 -19.1 0.44", "O 152 (InZn3) 2.78 -2.07 -1.96 -1.90 2.00 0.92", "O 108 (InZn3) 3.19 -2.00 -1.96 -1.87 -2.04 0.81", "Zn 46 (4 O) 3.19 -12.5 -14.3 -14.5 -14.9 0.55", "O 76 (In2Zn) 3.20 3.61 3.85 3.50 4.09 0.61", "In 16 (5 O) 3.29 -201 -259 -259 -272 0.85", "Zn 39 (4 O) 3.46 -16.2 -14.2 -14.5 -14.8 0.62", "O 142 (InZn3) 3.48 -2.92 -3.25 -3.14 -3.38 0.83", "O 159 (InZn3) 3.53 -1.99 -1.58 -1.56 -1.57 0.18", "O 89 (Zn3) 3.56 4.46 4.66 4.39 4.82 0.50", "Zn 55 (4 O) 3.72 21.7 22.0 22.4 22.6 0.81", "In 17 (5 O) 3.74 251 213 212 225 0.45", "Zn 41 (4 O) 3.74 15.0 16.9 17.2 17.4 0.87", "In 18 (6 O) 3.76 -352 -373 -371 -392 0.44", "O 132 (In2GaZn) 3.77 -3.83 -3.55 -3.40 -3.70 0.62", "O 123 (InZn3) 3.82 2.07 1.94 1.86 2.01 0.85", "O 115 (In2Zn) 3.86 -2.15 -2.02 -1.89 -2.16 0.28", "O 122 (In2Zn2, was In3Zn) 3.90 3.50 1.42 1.27 1.56 0.36", "O 82 (In2Zn2) 3.96 2.94 2.80 2.68 2.94 0.14"]}, "run_times": ["r²SCAN ground state, with core levels and field gradients, in VASP, 2 runs (162 to 163 atoms): 465 to 525 s each on 16 vCPUs (AMD EPYC, Intel Xeon).", "LAK ground state, with core levels and field gradients, in VASP (163 atoms): 772 s on 16 vCPUs (Intel Xeon).", "HSE06 ground state, with core levels and field gradients, in VASP (163 atoms): 2,281 s on 16 vCPUs (AMD EPYC)."]}